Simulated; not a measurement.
{"formula": "SeS2", "space_group": "C2", "property": "Seebeck coefficient against doping and temperature", "of": {"carriers": "holes"}, "method": {"name": "Boltzmann equation at a constant relaxation time, on r²SCAN's bands with spin–orbit coupling and without rVV10", "program": "The DFT code and BoltzTraP2 26.3.1", "known_error": "In our only tests with gaps over 1 eV in r²SCAN, on three oxides and TiCoSb, whose gaps reach 2.2 eV, it fell short of all 14 measured coefficients, typically by a third."}, "notes": ["BoltzTraP2 interpolated the bands from 647 k-points that symmetry leaves distinct, and misses further points near the edges by about 2 meV.", "Each mass is that of one parabolic band with as many holes and the same conductivity or Seebeck coefficient.", "The values without an axis are for grains of all orientations side by side. In so low a symmetry the axes are the conductivity's principal ones, which are found anew at each doping and temperature.", "While one sign of carrier conducts, the coefficient depends on how the relaxation time changes with energy, and not on its length. The second set of values has scattering in proportion to the density of states, which in doped crystals missed measurements by more, nearly always falling short, and sometimes had the wrong sign.", "The highest power factor is sought among the dopings of 10¹⁷ to 10²¹ per cm³ that give the coefficient the carriers' own sign, and leave the Fermi level within 0.5 eV of the gap.", "Doping only moves the Fermi level in the static crystal's bands, which is crude at 10²¹ per cm³. Phonon drag and polarons are left out, and whether the crystal can be so doped or so heated isn't calculated.", "The remaining notes are on the crystal's structure and ground state.", "The gap in r²SCAN+rVV10 is typically 20 to 30% too narrow, by our tests."], "caution": "Some of these results are doubtful; see the notes after them.", "values": {"net_doping_per_cm3": [1e+18, 1e+19, 1e+20, 1e+21], "seebeck_coefficient_microvolt_per_K": {"300 K": [549, 352, 165, 54], "600 K": [643, 445, 252, 99], "900 K": [701, 503, 308, 135]}, "seebeck_coefficient_with_scattering_by_density_of_states_microvolt_per_K": {"300 K": [503, 307, 125, 8], "600 K": [583, 385, 192, 38], "900 K": [634, 436, 240, 72]}, "seebeck_coefficient_by_axis_microvolt_per_K": {"best conducting": {"300 K": [545, 348, 161, 52], "600 K": [636, 438, 246, 99], "900 K": [698, 500, 305, 139]}, "second": {"300 K": [552, 355, 168, 50], "600 K": [642, 444, 250, 91], "900 K": [694, 496, 300, 123]}, "third": {"300 K": [556, 359, 175, 68], "600 K": [664, 466, 274, 114], "900 K": [723, 525, 329, 147]}}, "conductivity_over_relaxation_time_1e18_per_ohm_m_s": {"300 K": [0.043, 0.43, 4.2, 34], "600 K": [0.039, 0.39, 3.8, 31], "900 K": [0.034, 0.34, 3.4, 29]}, "conductivity_over_relaxation_time_by_axis_1e18_per_ohm_m_s": {"best conducting": {"300 K": [0.064, 0.64, 6.2, 45], "600 K": [0.056, 0.56, 5.4, 42], "900 K": [0.048, 0.47, 4.6, 39]}, "second": {"300 K": [0.046, 0.46, 4.5, 37], "600 K": [0.042, 0.42, 4.1, 33], "900 K": [0.036, 0.36, 3.5, 29]}, "third": {"300 K": [0.019, 0.19, 1.9, 21], "600 K": [0.019, 0.19, 1.9, 19], "900 K": [0.019, 0.19, 1.9, 18]}}, "undoped_seebeck_coefficient_microvolt_per_K": {"900 K": 250}, "undoped_seebeck_coefficient_with_scattering_by_density_of_states_microvolt_per_K": {"900 K": 364}, "undoped_seebeck_coefficient_by_axis_microvolt_per_K": {"best conducting": {"900 K": 133}, "second": {"900 K": 354}, "third": {"900 K": 387}}, "undoped_conductivity_over_relaxation_time_1e18_per_ohm_m_s": {"900 K": 0.00038}, "undoped_conductivity_over_relaxation_time_by_axis_1e18_per_ohm_m_s": {"best conducting": {"900 K": 0.00056}, "second": {"900 K": 0.00037}, "third": {"900 K": 0.00019}}, "undoped_carriers_of_each_sign_per_cm3": {"900 K": 6800000000000000.0}, "fermi_level_below_the_valence_band_top_eV": {"300 K": [-0.1, -0.04, 0.03, 0.2], "600 K": [-0.26, -0.14, -0.01, 0.18], "900 K": [-0.45, -0.27, -0.08, 0.15]}, "conductivity_mass_in_electron_masses": {"300 K": [0.66, 0.66, 0.67, 0.83], "600 K": [0.72, 0.72, 0.74, 0.9], "900 K": [0.82, 0.83, 0.84, 0.99]}, "seebeck_mass_in_electron_masses": {"300 K": [1.5, 1.5, 1.5, 1.8], "600 K": [1.6, 1.6, 1.6, 1.8], "900 K": [1.7, 1.7, 1.7, 1.8]}, "highest_power_factor_over_relaxation_time_1e10_W_per_m_K2_s": {"300 K": 12, "600 K": 33, "900 K": 53}, "doping_at_that_power_factor_per_cm3": {"300 K": 1e+20, "600 K": 5e+20, "900 K": 7e+20}, "seebeck_coefficient_at_that_power_factor_microvolt_per_K": {"300 K": 144, "600 K": 133, "900 K": 156}, "gap_of_these_bands_eV": 1.66}, "structure": {"cell": {"a": 7.698, "b": 4.287, "c": 4.612, "beta": 90.78}, "sites": [["Se", "2a", 0, 0, 0], ["S", "4c", 0.0955, 0.3271, 0.3458]], "relaxed_in": "r²SCAN+rVV10", "starting_structure": "a calculated one from the Alexandria database"}, "ground_state": {"method": "r²SCAN+rVV10", "program": "dft", "energy_above_hull_meV_per_atom": 49, "magnetic_order": "none"}, "notes_on_the_results": {"notes": ["The bands have a gap of 1.66 eV, against a gap of 1.71 eV without spin–orbit coupling.", "Within 0.3 eV of their top, the valence bands have maxima at the zone-boundary point k = (0.5, 0.5, −0.5) (2 valleys) and at the zone-boundary point k = (1, 0, −0.5) (one valley, 0.15 eV lower). Here k is in the reciprocal axes of the conventional cell. Valleys with a barrier of under 15 meV between them count as one.", "The undoped values hang on the gap, and the coefficient above all on the assumption that electrons and holes have the same relaxation time. At 900 K they hold only for a perfect crystal, since a real one's defects can outnumber so few carriers. At 900 K the coefficient can be tens of μV/K off, since the sums count no state over 18 kT from the Fermi level. At 300 and 600 K the gap is too wide for the sums to give them."]}, "run_times": {"this_property": ["r²SCAN single point, 2 runs (3 atoms): 8 s (120 k-points) and 12 s (480 k-points) on 4 vCPUs (Intel Xeon).", "r²SCAN single point with band energies, 3 runs (3 atoms, 120 k-points): from 5 s (bands at 39 k-points) to 10 s (bands at 206 k-points) on 4 vCPUs, summing to 23 s.", "r²SCAN+SOC single point with band energies, 3 runs (3 atoms, 120 k-points): from 9 s (bands at 139 k-points) to 11 s (bands at 244 k-points) on 16 vCPUs (AMD EPYC), summing to 30 s.", "BoltzTraP2, band interpolation and Boltzmann transport (3 atoms, 12 bands, 647 irreducible k-points): 15 s on 4 vCPUs (AMD EPYC).", "BoltzTraP2, band interpolation and search for valleys (3 atoms, 12 bands, 647 irreducible k-points): 9 s on 4 vCPUs (AMD EPYC).", "Together these used 12 vCPU-minutes."]}}